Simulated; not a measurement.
{"material": "amorphous SiO₂/largely crystalline HfO₂ with an oxide layer of Be, at 3.6×10¹⁴ cations/cm²", "family": "thinner and thicker dipole layers between amorphous silica and largely crystalline hafnia", "design": {"dopant": "Be", "codopant": null, "share": 50, "cations": 4}, "added_cations_1e14_per_cm2": {"Be": 3.63}, "method": "Learned potentials made this structure. NEP89 quenched the two films, and PET-MAD relaxed them, and then, with every mass set to 25 u, melted the middle of the stack at 5000 K, held it at 3200 K for 4.5 ps, cooled it to 1400 K in 9 ps and then to 100 K, and relaxed it. r²SCAN at 500 eV (PAW, Γ point, dipole correction) then relaxed it for up to 12 steps, towards 0.12 eV/Å. Atoms tagged 0 stayed where the potentials put them, and those tagged 2 moved as one body. The undoped stacks' and crystalline oxides' values were calculated beforehand in the DFT code, with the same PAW files. A threshold shift is the vacuum step of a blank, which is the same stack with a layer of HfO₂, less this stack's. The blank's layer has as many cations as this one. What HSE06 adds to the blank is taken from a blank with eight. No cell was tested for whether bonds still join the silica to the hafnia.", "check_against_measurements": "At this dose the method failed its check. With La, Al and Y, mean shifts from the blank were 0.165 V off, where predicting no shift gives 0.166, though the three came out in the measured order. From the stack with no layer, which wasn't the check's zero, they were 0.05 V off. The measured values were interpolated or scaled from other doses, and the other elements and quantities are unchecked at this one. No measured shift was compared for Be.", "limits": "There is no silicon channel, gate metal or fixed charge, and the layer was put at the interface by hand. The potentials have no explicit long-range electrostatics. PET-MAD's energies favour large dipoles more than r²SCAN's do, so it probably exaggerates differences between layers. The slab's free faces can set its gap. The melt's height is fixed by an assumed volume for each oxide, which the added thickness mostly repeats.", "note": "This is one small glass. Its step scatters from glass to glass by 0.6 to 1.2 V, depending on the layer, so only the mean of many is a prediction. A state's shares are as the DFT code divides it among the atoms, and another division would give other shares.", "zero_of_the_shifts": "The blank only adds HfO₂ to HfO₂, which should shift nothing, yet its vacuum step lies 0.21 ± 0.05 V from that of the stack with no layer, for an unknown cause. So the zero of these shifts is unsure by about that much, and those from the blank were mostly more negative than the measured ones.", "threshold_shift_of_all_cells_V": {"mean": 0.007, "standard_error": 0.064, "cells": 128, "mean_from_the_stack_with_no_layer": 0.22}, "r2SCAN": {"vacuum_step_hafnia_less_silica_eV": -1.78, "slab_gap_eV": 3.858, "highest_filled_state_shares": {"O": 0.95, "Si": 0.0, "Hf": 0.04, "Be": 0.0}, "lowest_empty_state_shares": {"O": 0.4, "Si": 0.0, "Hf": 0.6, "Be": 0.0}, "threshold_shift_V": -0.211, "largest_force_left_eV_per_angstrom": 0.068, "dopants": {"Be": {"effective_coordination_number": 3.2, "oxygen_bond_angstrom": 1.571, "share_of_its_oxygens_on_Si": 0.33, "share_of_its_oxygens_on_Hf": 0.67}}, "Si_O_Si_bridges": 43, "oxygens_on_one_Si": 10, "O_O_bonds": 0}, "structure_from_the_learned_potentials": {"cell_angstrom": [10.5, 10.5, 27.0], "elements": "O O O Si O O O Si Si Si O O O O Si O O O O O O O O O O Si Si O O O Si Si O Si O O Si O O O Si Si Si O Si O O Si O O O O O O O O Si O Si O O Si Si O Si O Si Si O Si O O O Hf O O Hf O O Hf O O O Hf O O Hf Hf Hf O O Hf Hf O O O Hf Hf O O O O O O O Hf O Hf Hf Hf O O O O O O O Hf O O Hf O O Hf O Hf O O O Hf Hf O Hf O O O O O O O O Hf Hf O Be O O Be O Be Be O", "tags": "10011101101011011000001010011010111000100000101001110010001011000011011122122111111212222111221121222212211112121222111122112111111121211222212111111111", "positions_angstrom": [[8.131, 10.105, 12.218], [8.244, 7.063, 5.082], [1.873, 1.411, 6.901], [5.659, 1.532, 14.643], [7.984, 7.504, 16.6], [2.357, 6.305, 10.07], [1.326, 9.439, 7.17], [8.66, 6.261, 10.981], [0.162, 3.05, 9.273], [7.905, 9.722, 8.377], [4.349, 1.201, 13.743], [9.821, 8.393, 6.36], [8.455, 7.852, 10.984], [2.12, 2.518, 12.145], [4.308, 3.884, 6.29], [3.566, 9.844, 11.926], [3.778, 3.917, 10.627], [9.495, 9.501, 8.707], [7.973, 9.884, 5.166], [5.726, 4.216, 5.567], [7.394, 2.097, 5.434], [3.8, 10.243, 7.395], [5.55, 0.585, 16.011], [7.485, 3.846, 7.483], [7.792, 5.769, 9.634], [7.238, 3.66, 5.87], [0.405, 1.994, 6.65], [1.765, 3.413, 9.127], [10.295, 6.145, 10.941], [1.698, 5.361, 7.637], [5.486, 7.898, 13.205], [2.68, 9.256, 8.018], [1.81, 5.16, 12.186], [2.163, 9.468, 11.217], [10.477, 2.256, 10.653], [7.784, 0.582, 7.496], [1.443, 4.853, 6.106], [3.001, 4.612, 5.596], [4.196, 5.269, 15.551], [8.394, 4.509, 5.092], [8.338, 4.94, 8.341], [3.43, 1.327, 7.291], [1.965, 6.646, 8.576], [0.536, 7.417, 8.633], [7.419, 9.058, 11.225], [4.382, 4.26, 7.894], [9.59, 4.232, 9.174], [0.031, 8.687, 7.763], [7.431, 8.528, 7.339], [2.369, 9.483, 9.622], [1.563, 7.996, 11.901], [6.036, 8.358, 11.742], [0.649, 3.451, 6.014], [0.347, 5.81, 5.303], [7.098, 9.739, 9.761], [4.195, 2.248, 6.203], [9.213, 5.822, 5.618], [9.158, 5.789, 7.245], [2.9, 3.937, 12.029], [9.852, 1.128, 5.77], [0.032, 10.009, 14.985], [3.852, 10.16, 13.502], [8.248, 0.815, 5.942], [3.086, 7.684, 7.957], [8.273, 8.459, 5.923], [10.147, 2.132, 8.046], [1.317, 6.417, 11.313], [3.433, 3.455, 9.106], [3.798, 1.894, 8.763], [0.749, 1.661, 11.938], [1.967, 6.446, 14.685], [8.214, 5.562, 12.379], [9.191, 1.033, 19.642], [5.267, 9.87, 20.343], [9.41, 5.272, 15.674], [3.993, 2.727, 21.541], [5.466, 6.191, 20.031], [0.117, 10.129, 17.643], [9.535, 7.996, 19.201], [3.561, 4.458, 17.496], [3.817, 4.254, 13.305], [7.093, 1.516, 13.985], [1.865, 4.094, 16.588], [2.887, 7.753, 21.287], [10.288, 1.692, 13.206], [1.099, 4.403, 19.848], [5.36, 2.657, 20.0], [7.82, 0.991, 21.179], [0.429, 6.4, 19.83], [6.686, 7.324, 14.092], [2.675, 1.529, 16.291], [9.377, 8.96, 16.454], [2.646, 4.406, 21.15], [3.448, 9.708, 21.736], [8.883, 3.737, 19.32], [7.332, 6.66, 19.032], [0.028, 2.602, 20.107], [0.783, 1.048, 16.358], [6.066, 8.139, 20.832], [6.915, 5.978, 21.528], [3.853, 4.31, 19.505], [6.381, 4.376, 19.624], [5.526, 3.096, 15.15], [8.781, 9.512, 21.141], [1.192, 8.348, 20.378], [0.807, 5.729, 16.352], [6.764, 5.36, 15.911], [6.449, 9.155, 16.344], [8.593, 1.749, 17.642], [8.042, 7.612, 20.702], [7.96, 10.22, 17.507], [9.189, 2.66, 21.66], [0.547, 7.809, 16.243], [1.516, 2.736, 21.713], [1.617, 6.162, 21.592], [1.171, 0.744, 20.172], [5.188, 9.345, 13.975], [8.17, 5.468, 17.555], [4.994, 7.743, 16.157], [10.108, 5.758, 18.047], [10.278, 9.841, 19.579], [3.92, 7.78, 19.629], [7.545, 3.367, 17.115], [4.038, 0.756, 17.465], [6.204, 0.048, 21.918], [1.089, 8.252, 14.31], [2.279, 6.364, 17.861], [9.336, 1.559, 15.818], [2.757, 9.65, 17.436], [3.62, 7.921, 17.633], [8.325, 6.286, 14.237], [4.95, 6.0, 17.877], [7.953, 4.304, 21.026], [5.281, 9.492, 18.13], [6.484, 0.929, 19.614], [0.099, 2.205, 17.931], [4.666, 2.696, 17.853], [6.714, 2.743, 21.509], [9.345, 6.036, 21.038], [3.87, 0.931, 19.665], [4.072, 6.019, 21.55], [8.787, 0.505, 13.858], [2.746, 1.127, 21.311], [7.958, 9.582, 15.066], [4.501, 4.089, 14.597], [4.177, 6.996, 13.26], [2.562, 9.649, 14.295], [6.611, 3.828, 16.018], [1.082, 0.076, 11.655], [3.422, 6.029, 14.192], [5.391, 6.168, 16.253], [9.753, 7.566, 13.873]]}, "structure_after_r2SCAN": {"cell_angstrom": [10.5, 10.5, 27.0], "elements": "O O O Si O O O Si Si Si O O O O Si O O O O O O O O O O Si Si O O O Si Si O Si O O Si O O O Si Si Si O Si O O Si O O O O O O O O Si O Si O O Si Si O Si O Si Si O Si O O O Hf O O Hf O O Hf O O O Hf O O Hf Hf Hf O O Hf Hf O O O Hf Hf O O O O O O O Hf O Hf Hf Hf O O O O O O O Hf O O Hf O O Hf O Hf O O O Hf Hf O Hf O O O O O O O O Hf Hf O Be O O Be O Be Be O", "tags": "10011101101011011000001010011010111000100000101001110010001011000011011122122111111212222111221121222212211112121222111122112111111121211222212111111111", "positions_angstrom": [[8.128, 10.121, 12.188], [8.244, 7.063, 5.082], [1.873, 1.411, 6.901], [5.643, 1.538, 14.592], [7.976, 7.502, 16.531], [2.358, 6.301, 10.066], [1.326, 9.439, 7.17], [8.645, 6.285, 10.954], [0.16, 3.051, 9.271], [7.905, 9.722, 8.377], [4.344, 1.205, 13.678], [9.821, 8.393, 6.36], [8.454, 7.876, 10.946], [2.128, 2.492, 12.127], [4.308, 3.884, 6.29], [3.555, 9.849, 11.88], [3.772, 3.918, 10.616], [9.495, 9.501, 8.707], [7.973, 9.884, 5.166], [5.726, 4.216, 5.567], [7.394, 2.097, 5.434], [3.8, 10.243, 7.395], [5.538, 0.574, 15.943], [7.485, 3.846, 7.483], [7.783, 5.78, 9.617], [7.238, 3.66, 5.87], [0.405, 1.994, 6.65], [1.762, 3.411, 9.122], [10.278, 6.162, 10.924], [1.698, 5.361, 7.637], [5.489, 7.9, 13.161], [2.68, 9.256, 8.018], [1.766, 5.127, 12.145], [2.141, 9.468, 11.201], [10.471, 2.261, 10.653], [7.784, 0.582, 7.496], [1.443, 4.853, 6.106], [3.001, 4.612, 5.596], [4.178, 5.269, 15.504], [8.394, 4.509, 5.092], [8.338, 4.94, 8.341], [3.43, 1.327, 7.291], [1.965, 6.646, 8.576], [0.536, 7.417, 8.633], [7.415, 9.076, 11.196], [4.382, 4.26, 7.894], [9.591, 4.236, 9.172], [0.031, 8.687, 7.763], [7.431, 8.528, 7.339], [2.338, 9.495, 9.609], [1.559, 7.99, 11.876], [6.035, 8.372, 11.706], [0.649, 3.451, 6.014], [0.347, 5.81, 5.303], [7.083, 9.766, 9.747], [4.195, 2.248, 6.203], [9.213, 5.822, 5.618], [9.158, 5.789, 7.245], [2.881, 3.925, 12.004], [9.852, 1.128, 5.77], [0.027, 10.014, 14.939], [3.843, 10.167, 13.449], [8.248, 0.815, 5.942], [3.086, 7.684, 7.957], [8.273, 8.459, 5.923], [10.147, 2.132, 8.046], [1.302, 6.408, 11.29], [3.43, 3.453, 9.098], [3.798, 1.894, 8.763], [0.745, 1.657, 11.931], [1.979, 6.464, 14.639], [8.185, 5.59, 12.348], [9.163, 1.02, 19.572], [5.239, 9.857, 20.273], [9.394, 5.262, 15.623], [3.965, 2.714, 21.471], [5.438, 6.178, 19.96], [0.097, 10.16, 17.582], [9.512, 7.992, 19.115], [3.536, 4.437, 17.433], [3.785, 4.257, 13.28], [7.075, 1.542, 13.929], [1.847, 4.074, 16.5], [2.859, 7.74, 21.217], [10.306, 1.71, 13.218], [1.071, 4.39, 19.778], [5.332, 2.644, 19.93], [7.792, 0.978, 21.109], [0.401, 6.386, 19.76], [6.703, 7.379, 14.063], [2.664, 1.51, 16.237], [9.374, 8.966, 16.406], [2.618, 4.393, 21.08], [3.42, 9.695, 21.666], [8.85, 3.723, 19.251], [7.318, 6.641, 18.962], [0.0, 2.588, 20.037], [0.753, 1.084, 16.283], [6.038, 8.126, 20.762], [6.887, 5.965, 21.458], [3.825, 4.297, 19.435], [6.353, 4.363, 19.554], [5.49, 3.092, 15.117], [8.753, 9.498, 21.071], [1.164, 8.335, 20.308], [0.793, 5.72, 16.295], [6.739, 5.352, 15.854], [6.441, 9.117, 16.265], [8.558, 1.727, 17.591], [8.014, 7.599, 20.632], [7.941, 10.196, 17.455], [9.161, 2.647, 21.59], [0.54, 7.806, 16.196], [1.488, 2.723, 21.643], [1.589, 6.149, 21.522], [1.143, 0.731, 20.102], [5.167, 9.34, 13.93], [8.161, 5.443, 17.492], [4.973, 7.719, 16.09], [10.086, 5.745, 17.983], [10.25, 9.828, 19.509], [3.892, 7.767, 19.559], [7.521, 3.348, 17.046], [4.022, 0.731, 17.395], [6.176, 0.034, 21.848], [1.08, 8.26, 14.27], [2.252, 6.335, 17.806], [9.289, 1.559, 15.767], [2.743, 9.629, 17.398], [3.592, 7.903, 17.562], [8.319, 6.3, 14.203], [4.927, 5.986, 17.817], [7.925, 4.291, 20.956], [5.263, 9.463, 18.053], [6.456, 0.916, 19.544], [0.071, 2.209, 17.866], [4.637, 2.674, 17.791], [6.686, 2.73, 21.439], [9.317, 6.023, 20.968], [3.842, 0.918, 19.595], [4.044, 6.006, 21.48], [8.771, 0.53, 13.826], [2.718, 1.114, 21.241], [7.961, 9.602, 15.021], [4.476, 4.089, 14.56], [4.206, 6.965, 13.197], [2.558, 9.655, 14.248], [6.598, 3.82, 15.953], [1.056, 0.066, 11.654], [3.426, 6.038, 14.148], [5.365, 6.152, 16.215], [9.75, 7.568, 13.831]]}, "run_times": ["melt and quench of 2 cells with the learned potential PET-MAD, 64 runs (152 atoms): 2,042 to 4,110 s each on 4 vCPUs (AMD EPYC, Intel Xeon).", "r²SCAN relaxation, 128 runs (152 atoms): 95 to 919 s each on 16 vCPUs (AMD EPYC, Intel Xeon).", "HSE06 single point, 4 runs (152 atoms): 384 to 696 s each on 16 vCPUs (AMD EPYC, Intel Xeon)."]}